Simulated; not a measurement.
{"formula": "Y4Te2SeS4", "space_group": "C2/m", "property": "orbital make-up of the electronic states", "method": {"name": "r²SCAN+rVV10, with Löwdin's projections of the states", "program": "our DFT code", "known_error": "In our tests on 61 crystals, our DFT code and VASP agreed within 0.05 eV on a centre and 1 point on a share nine times in ten, but another choice of orbitals often changes a share by 10 to 60% of itself, and typically moves a centre by 0.1 eV, or by 0.3 for an early metal's d and 0.7 for a metal's p."}, "notes": ["Our DFT code projects the states on free atoms' orbitals, made orthogonal by Löwdin's method, and our own script averages over energy, so counts and shares are approximate.", "A shell's centre is the mean energy of the middle 80% of its filled states, over all its element's atoms, and its marks are the means around their 10% and 90% points. Its count includes its share of the bonds, so a formally empty shell has one too.", "Energies are from the valence-band top, and states are counted down to −17 eV. A shell may have gaps between its marks, so its centre is a mean and needn't be a level. Weight in a distant band can pull a mark far out, and the centre too.", "The shares of the highest filled and the lowest empty state are means over any states that are degenerate with them. Those within 0.3 eV can differ, since a flatter band nearby can outweigh that state.", "The rest of the states lies in shells that aren't named, such as most elements' outer s, or in no orbital, as between the atoms. Most metals' empty p shells aren't projected on, so their neighbours' counts and shares take in part of that weight.", "The d shell of Y is wide enough to take in part of the neighbours' states, so its weight in the filled states can be too high.", "These states are calculated without spin–orbit coupling, which would split Se 4p and Te 5p.", "The remaining notes are on the crystal's structure and ground state.", "The gap in r²SCAN+rVV10 is typically 20 to 30% too narrow, by our tests."], "values": {"filled_shells": {"Y 4d": {"electrons_per_atom": 1.8, "centre_eV": null, "lower_mark_eV": null, "upper_mark_eV": -0.8}, "Te 5s": {"electrons_per_atom": 1.8, "centre_eV": -10.36, "lower_mark_eV": -11.9, "upper_mark_eV": -7.2}, "Te 5p": {"electrons_per_atom": 4.2, "centre_eV": -2.0, "lower_mark_eV": -3.8, "upper_mark_eV": -0.2}, "Se 4p": {"electrons_per_atom": 4.8, "centre_eV": -1.85, "lower_mark_eV": -3.2, "upper_mark_eV": -0.8}, "S 3p": {"electrons_per_atom": 4.7, "centre_eV": -2.14, "lower_mark_eV": -3.6, "upper_mark_eV": -0.8}}, "shares_within_0.3_eV_of_the_valence_band_top_percent": {"Te 5p": 55, "S 3p": 24, "Y 4d": 14, "Se 4p": 5, "the rest": 2}, "shares_within_0.3_eV_of_the_conduction_band_bottom_percent": {"Te 5p": 71, "Y 4d": 18, "Se 4p": 1, "S 3p": 1, "Te 5s": 1, "the rest": 7}, "shares_of_the_highest_filled_state_percent": {"Te 5p": 50, "S 3p": 31, "Y 4d": 11, "Se 4p": 6, "the rest": 2}, "shares_of_the_lowest_empty_state_percent": {"Te 5p": 68, "Y 4d": 23, "the rest": 8}}, "structure": {"cell": {"a": 6.665, "b": 13.548, "c": 6.665, "beta": 104.45}, "sites": [["Y", "8j", 0.2492, 0.3429, 0.7493], ["Te", "4i", 0.3673, 0, 0.6321], ["Se", "2a", 0, 0, 0], ["S", "4g", 0, 0.2868, 0], ["S", "4h", 0, 0.2128, 0.5]], "relaxed_in": "r²SCAN+rVV10", "starting_structure": "a calculated one, made by putting other elements into a structure from the Materials Project or the Crystallography Open Database and relaxing it with the learned potential PET-OMat"}, "ground_state": {"method": "r²SCAN+rVV10", "program": "our DFT code", "energy_above_hull_meV_per_atom": 11, "magnetic_order": "none"}, "notes_on_the_results": {"notes": ["Part of Y 4d lies far down, among the s bands, which pull its lower mark down to −11.2 eV, and can pull its centre too, which comes out at −3.19 eV, so neither is given as a value."]}, "run_times": {"this_property": ["Our DFT code, r²SCAN+rVV10 single point with density of states (11 atoms, 100 k-points, 900-point k-mesh for the density of states): 34 s on 16 vCPUs (AMD EPYC)."]}}